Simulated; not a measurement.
{"formula": "Y2Pd2Pt4Si", "space_group": "I4/mmm", "property": "Bader charges", "method": {"name": "r²SCAN, with Bader's analysis of the density", "program": "our DFT code", "known_error": "In our tests on over 100 crystals, our DFT code's and VASP's mean charges of an element differed by 0.01 e in the median, and by about 0.3 e at most, in perchlorates, where our DFT code's match a calculation with all the electrons."}, "notes": ["A Bader charge is not an oxidation state: in a salt it's usually smaller, and in an alloy it also counts how the atoms share the space.", "Our own script averages the atoms' charges, and gives any maximum of the density on a bond between two like atoms of a non-metal or metalloid to those atoms.", "Electrons between the atoms, as in an electride, count as an atom's unless the density has a maximum there.", "The values leave out spin–orbit coupling."], "structure": {"cell": {"a": 6.102, "c": 8.559}, "sites": [["Y", "4d", 0, 0.5, 0.25], ["Pd", "4e", 0, 0, 0.272], ["Pt", "8h", 0.2682, 0.2682, 0], ["Si", "2a", 0, 0, 0]], "relaxed_in": "r²SCAN", "starting_structure": "a calculated one from the Alexandria database"}, "values": {"mean_charges_e": {"Y": 1.88, "Pd": -0.56, "Pt": -1.11, "Si": 1.76}, "mean_basin_volumes_Å3": {"Y": 13.9, "Pd": 18.4, "Pt": 22.0, "Si": 7.0}}, "ground_state": {"method": "r²SCAN", "program": "our DFT code", "energy_above_hull_meV_per_atom": 72, "magnetic_order": "none"}, "run_times": {"this_property": ["Our DFT code, r²SCAN single point with Bader charges (9 atoms, 8×8×8 k-mesh): 48 s on 4 vCPUs (Intel Xeon)."]}}